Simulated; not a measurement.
{"formula": "VMo2", "space_group": "Cmcm", "property": "plasma frequency and Fermi velocity", "method": {"name": "r²SCAN", "program": "The DFT code and BoltzTraP2 26.3.1", "known_error": "In our tests on 28 metals, its plasma frequencies missed the measured ones by 13% in the median and were mostly too high, most of all in the magnets Fe and FeSn, at 1.7 and 2.6 times the measured."}, "notes": ["BoltzTraP2 interpolated the bands from 963 irreducible k-points. The sums over the Fermi surface are at 300 K, without spin–orbit coupling. The plasma frequency is Drude's, unscreened. All electrons are taken to have one mean free path λ, which isn't calculated. Correlations that make electrons heavier are left out."], "caution": "The crystal's structure or ground state is in some doubt; see the notes after the results.", "values": {"plasma_frequency_eV": 6.27, "rms_fermi_velocity_1e5_m_per_s": 6.77, "resistivity_times_mean_free_path_1e-16_ohm_m2": 9.23, "lowest_plasma_frequency_eV": 5.71, "highest_plasma_frequency_eV": 6.58, "resistivity_times_mean_free_path_along_best_axis_1e-16_ohm_m2": 8.4, "resistivity_times_mean_free_path_along_worst_axis_1e-16_ohm_m2": 10.6}, "structure": {"cell": {"a": 4.358, "b": 9.273, "c": 4.392}, "sites": [["V", "4c", 0, 0.0826, 0.25], ["Mo", "4c", 0, 0.4168, 0.25], ["Mo", "4c", 0, 0.7515, 0.25]], "relaxed_in": "r²SCAN", "starting_structure": "a calculated one from the Alexandria database"}, "ground_state": {"method": "r²SCAN", "program": "dft", "energy_above_hull_meV_per_atom": 13, "magnetic_order": "none"}, "notes_on_the_results": {"notes": ["The plasma frequency is 6.58 eV along c, 6.49 along a and 5.71 along b, with a root mean square of 6.27. On their own k-mesh, these sums have 0.49 states per eV and atom at the Fermi level.", "The resistivity times λ is 8.40 × 10⁻¹⁶ Ω m² along a, 8.91 along c and 10.6 along b, with a harmonic mean of 9.23.", "The remaining notes are on the crystal's structure and ground state.", "The crystal lies 13 meV per atom above another structure of this formula, one from Alexandria in space group I4/mmm."]}, "run_times": {"this_property": ["r²SCAN single point with band energies, 3 runs (6 atoms, 640 k-points): from 22 s (bands at 150 k-points) to 35 s (bands at 320 k-points) on 4 vCPUs (AMD EPYC), summing to 92 s.", "r²SCAN single point with band energies, 2 runs (6 atoms, 640 k-points): 7 s (bands at 375 k-points) and 12 s (bands at 963 k-points) on 16 vCPUs (AMD EPYC).", "BoltzTraP2, band interpolation and Boltzmann transport, 3 runs (6 atoms, 8 bands): from 13 s (150 irreducible k-points) to 17 s (963 irreducible k-points) on 4 vCPUs (AMD EPYC), summing to 44 s.", "Together these used 14 vCPU-minutes."]}}